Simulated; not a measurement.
{"formula": "AgSbTeSe", "space_group": "Cm", "property": "orbital make-up of the electronic states", "method": {"name": "r²SCAN+rVV10, with Löwdin's projections of the states", "program": "our DFT code", "known_error": "In our tests on 61 crystals, our DFT code and VASP agreed within 0.05 eV on a centre and 1 point on a share nine times in ten, but another choice of orbitals often changes a share by 10 to 60% of itself, and typically moves a centre by 0.1 eV, or by 0.3 for an early metal's d and 0.7 for a metal's p."}, "notes": ["Our DFT code projects the states on free atoms' orbitals, made orthogonal by Löwdin's method, and our own script averages over energy, so counts and shares are approximate.", "A shell's centre is the mean energy of the middle 80% of its filled states, over all its element's atoms, and its marks are the means around their 10% and 90% points. Its count includes its share of the bonds, so a formally empty shell has one too.", "Energies are from the Fermi level, and states are counted down to −12 eV, or −17 for Sb 5s, Sb 5p, Te 5s, Te 5p and Se 4p. A shell may have gaps between its marks, so its centre is a mean and needn't be a level. Weight in a distant band can pull a mark far out, and the centre too.", "Densities of states are of both spins, and are converged to about 5%, except beside narrow peaks and in dips. Those at the Fermi level are averaged over about 0.1 eV, so beside a steep edge they take in its tail.", "The rest of the states lies in shells that aren't named, such as most elements' outer s, or in no orbital, as between the atoms. Most metals' empty p shells aren't projected on, so their neighbours' counts and shares take in part of that weight.", "These states are calculated without spin–orbit coupling, which would split Sb 5p, Se 4p and Te 5p.", "The remaining notes are on the crystal's structure and ground state.", "r²SCAN+rVV10 puts Cu's and Ag's filled d levels too high, so such a compound's gap is typically 0.6 to 1.1 eV too narrow, and can close."], "caution": "The crystal's structure or ground state is in some doubt; see the notes after the results.", "structure": {"cell": {"a": 6.103, "b": 6.004, "c": 5.957, "beta": 90.73}, "sites": [["Ag", "2a", 0, 0, 0], ["Sb", "2a", 0.4381, 0, 0.4633], ["Te", "2a", 0.909, 0, 0.5341], ["Se", "2a", 0.4416, 0, 0.0413]], "relaxed_in": "r²SCAN+rVV10", "starting_structure": "a calculated one from the Alexandria database"}, "values": {"filled_shells": {"Ag 4d": {"electrons_per_atom": 9.9, "centre_eV": -3.69, "lower_mark_eV": -4.5, "upper_mark_eV": -2.4}, "Sb 5s": {"electrons_per_atom": 1.8, "centre_eV": -9.4, "lower_mark_eV": -13.7, "upper_mark_eV": -3.0}, "Sb 5p": {"electrons_per_atom": 2.8, "centre_eV": null, "lower_mark_eV": null, "upper_mark_eV": -1.5}, "Te 5s": {"electrons_per_atom": 1.8, "centre_eV": -11.66, "lower_mark_eV": -12.9, "upper_mark_eV": -6.6}, "Te 5p": {"electrons_per_atom": 4.3, "centre_eV": -3.29, "lower_mark_eV": -6.5, "upper_mark_eV": -0.9}, "Se 4p": {"electrons_per_atom": 4.7, "centre_eV": -2.84, "lower_mark_eV": -5.3, "upper_mark_eV": -0.8}}, "states_at_the_fermi_level_per_eV_per_atom": 0.018, "mean_states_per_eV_per_atom_in_ranges_from_the_fermi_level": {"−1.5 to 0 eV": 0.52, "−0.3 to 0 eV": 0.073, "0 to 0.3 eV": 0.055, "0 to 1.5 eV": 0.25}, "shares_at_the_fermi_level_percent": {"Se 4p": 30, "Te 5p": 28, "Sb 5p": 20, "Ag 4d": 13, "Te 5s": 3, "Sb 5s": 3, "the rest": 3}, "states_at_the_fermi_level_per_eV_per_atom_of_its_element": {"Ag 4d": 0.01, "Sb 5s": 0.002, "Sb 5p": 0.015, "Te 5s": 0.002, "Te 5p": 0.02, "Se 4p": 0.022}}, "ground_state": {"method": "r²SCAN+rVV10", "program": "our DFT code", "energy_above_hull_meV_per_atom": 80, "magnetic_order": "none"}, "notes_on_the_results": {"notes": ["Part of Sb 5p lies far down, among the s bands, which pull its lower mark down to −10.6 eV, and can pull its centre too, which comes out at −4.31 eV, so neither is given as a value.", "Within 1.5 eV of the Fermi level the density of states, per eV and atom and averaged over about 0.1 eV, is highest (0.83) at −1.35 eV. Within 1.5 eV of the Fermi level it is lowest (0.005) at +0.05 eV.", "The remaining notes are on the crystal's structure and ground state.", "Another structure of this formula, one from the Materials Project in space group P4/mmm, lies 5 meV per atom below the crystal."]}, "run_times": {"this_property": ["Our DFT code, r²SCAN+rVV10 single point with density of states (4 atoms, 245 k-points, 2,475-point k-mesh for the density of states): 29 s on 16 vCPUs (AMD EPYC)."]}}